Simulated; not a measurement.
{"formula": "Y3Au4Zn7", "space_group": "C2/m", "property": "orbital make-up of the electronic states", "method": {"name": "r²SCAN, with Löwdin's projections of the states", "program": "our DFT code", "known_error": "In our tests on 61 crystals, our DFT code and VASP agreed within 0.05 eV on a centre and 1 point on a share nine times in ten, but another choice of orbitals often changes a share by 10 to 60% of itself, and typically moves a centre by 0.1 eV, or by 0.3 for an early metal's d and 0.7 for a metal's p."}, "notes": ["Our DFT code projects the states on free atoms' orbitals, made orthogonal by Löwdin's method, and our own script averages over energy, so counts and shares are approximate.", "A shell's centre is the mean energy of the middle 80% of its filled states, over all its element's atoms, and its marks are the means around their 10% and 90% points. Its count includes its share of the bonds, so a formally empty shell has one too.", "In our tests against measurement (in arXiv:1505.05245 and arXiv:2007.11150), r²SCAN put the d states of Zn and Cd 1.6 to 3.2 eV too high.", "Energies are from the Fermi level, and states are counted down to −12 eV, or −17 for Y 4d and Zn 3d. A shell may have gaps between its marks, so its centre is a mean and needn't be a level. Weight in a distant band can pull a mark far out, and the centre too.", "Densities of states are of both spins, and are converged to about 5%, except beside narrow peaks and in dips. Those at the Fermi level are averaged over about 0.1 eV, so beside a steep edge they take in its tail.", "The d shell of Y is wide enough to take in part of the neighbours' states, so its weight in the filled states and at the Fermi level can be too high.", "These states are calculated without spin–orbit coupling, which would split Au 5d."], "caution": "Some of these results are doubtful; see the notes after them.", "structure": {"cell": {"a": 15.698, "b": 4.431, "c": 8.958, "beta": 124.04}, "sites": [["Y", "2a", 0, 0, 0], ["Y", "4i", 0.2941, 0, 0.2913], ["Au", "4i", 0.1278, 0, 0.8458], ["Au", "4i", 0.3437, 0, 0.7071], ["Zn", "2c", 0, 0, 0.5], ["Zn", "4i", 0.138, 0, 0.4265], ["Zn", "4i", 0.3351, 0, 0.9842], ["Zn", "4i", 0.4994, 0, 0.6756]], "relaxed_in": "r²SCAN", "starting_structure": "a calculated one from the Alexandria database"}, "values": {"filled_shells": {"Y 4d": {"electrons_per_atom": 2.5, "centre_eV": -2.56, "lower_mark_eV": -6.7, "upper_mark_eV": -0.3}, "Au 5d": {"electrons_per_atom": 9.7, "centre_eV": -5.16, "lower_mark_eV": -6.7, "upper_mark_eV": -4.2}, "Zn 3d": {"electrons_per_atom": 10.0, "centre_eV": -7.55, "lower_mark_eV": -8.0, "upper_mark_eV": -6.8}}, "states_at_the_fermi_level_per_eV_per_atom": 0.43, "mean_states_per_eV_per_atom_in_ranges_from_the_fermi_level": {"−1.5 to 0 eV": 0.41, "−0.3 to 0 eV": 0.42, "0 to 0.3 eV": 0.47, "0 to 1.5 eV": 0.42}, "shares_at_the_fermi_level_percent": {"Y 4d": 47, "Au 5d": 4, "Zn 3d": 1, "the rest": 47}, "states_at_the_fermi_level_per_eV_per_atom_of_its_element": {"Y 4d": 0.94, "Au 5d": 0.065, "Zn 3d": 0.008}}, "ground_state": {"method": "r²SCAN", "program": "our DFT code", "energy_above_hull_meV_per_atom": 0, "magnetic_order": "none"}, "notes_on_the_results": {"notes": ["Within 1.5 eV of the Fermi level the density of states, per eV and atom and averaged over about 0.1 eV, is highest (0.51) at +0.25 eV. Within 1.5 eV of the Fermi level it is lowest (0.30) at the lower end of that range.", "The rest of the states lies in shells that aren't named, such as most elements' outer s, or in no orbital, as between the atoms. At the Fermi level it is so large that the named shells are a poor description. Most metals' empty p shells aren't projected on, so their neighbours' counts and shares take in part of that weight."]}, "run_times": {"this_property": ["Our DFT code, r²SCAN single point with density of states (14 atoms, 9×9×9 k-mesh, 17×17×17 k-mesh for the density of states): 5.6 min on 16 vCPUs (AMD EPYC)."]}}